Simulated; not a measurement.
{"formula": "Nb6IrSn", "space_group": "Pm-3", "property": "Mössbauer parameters", "of": {"nucleus": "119Sn"}, "method": {"name": "r²SCAN", "program": "dft", "known_error": "In our tests its isomer shifts missed 27 measured ones by 0.12 mm/s on average, and its splittings were typically a quarter off, and too large for tin(II)."}, "notes": ["The parameters are for atoms at rest. Velocities are for the γ ray of 23.87 keV.", "The isomer shift is against CaSnO₃ or SnO₂, from the density at the nucleus by a straight line that is fitted to the measured shifts of 27 sites. How well it ranks similar crystals hasn't been tested.", "The values leave out spin–orbit coupling."], "structure": {"cell": {"a": 5.222}, "sites": [["Nb", "6f", 0.2422, 0, 0.5], ["Ir", "1a", 0, 0, 0], ["Sn", "1b", 0.5, 0.5, 0.5]], "relaxed_in": "r²SCAN", "starting_structure": "a calculated one, made by putting other elements into a structure from the Materials Project or the Crystallography Open Database and relaxing it with the learned potential PET-OMat"}, "values": {"sites": {"Sn": {"isomer_shift_mm_per_s": 1.44, "quadrupole_splitting_mm_per_s": 0}}}, "ground_state": {"method": "r²SCAN", "program": "dft", "energy_above_hull_meV_per_atom": 46, "magnetic_order": "none"}, "notes_on_the_results": {"notes": ["By Löwdin's projections, Sn's valence shell holds 1.18 s and 2.98 p electrons. These counts move charge from anions to cations, so they compare only between sites with like neighbours, and to about 0.03 electron. In a few test crystals an s electron was worth about +3.6 mm/s of shift, and a p electron −0.4."]}, "run_times": {"this_property": ["r²SCAN single point with electric field gradients (8 atoms, 2,662 k-points): 9 s on 16 vCPUs (AMD EPYC).", "r²SCAN single point with electric field gradients (8 atoms, 1,372 k-points): 12 s on 4 vCPUs (AMD EPYC).", "r²SCAN single point (8 atoms, 686 k-points): 10 s on 4 vCPUs (AMD EPYC).", "Together these used 3.9 vCPU-minutes."]}}